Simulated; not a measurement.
{"formula": "Y4P2Se", "space_group": "R-3m", "property": "magnetic moments under pressure", "method": {"name": "r²SCAN+rVV10, from cells of slightly less and more volume with the shape and atoms relaxed, at 0 K", "program": "dft", "known_error": "In our tests of r²SCAN on three strongly magnetic metals, the net moment's fall with pressure was within 12% of the measured one in two of them, but three times too small in YFe₂, and in 29 crystals whose d ln m/d ln V was 1 or more, another meta-GGA found no magnetic order in half, and typically differed by a factor of two in the rest."}, "notes": ["Its molecules, chains or layers are only weakly bound to one another, so the modulus, and any slope per GPa, is rough.", "The remaining notes are on the crystal's structure and ground state.", "r²SCAN+rVV10 can give a metal moments that are too large, or that the real one lacks, and can choose the wrong order."], "values": {"log_moment_slope_with_log_volume": -0.19, "hydrostatic_bulk_modulus_GPa": 71.9}, "structure": {"cell": {"a": 3.962, "c": 38.862}, "sites": [["Y", "6c", 0, 0, 0.1273], ["Y", "6c", 0, 0, 0.2864], ["P", "6c", 0, 0, 0.4199], ["Se", "3a", 0, 0, 0]], "relaxed_in": "r²SCAN+rVV10", "starting_structure": "a calculated one from the Alexandria database"}, "ground_state": {"method": "r²SCAN+rVV10", "program": "dft", "energy_above_hull_meV_per_atom": 41, "magnetic_order": "antiferromagnetic"}, "notes_on_the_results": {"notes": ["With 2% less and more volume (steps of 0.02 in ln V), and the shape and atoms relaxed, in the same magnetic order, the pressure changes by +1.50 and −1.38 GPa, which is a bulk modulus of 71.9 GPa. Each 1% of volume changes a by 0.33% and c by 0.34%.", "The integral of the spin density's size, which is 0.19 μB per atom, changes by +0.41% when squeezed and by −0.35% when stretched, so d ln m/d ln V is −0.19."]}, "run_times": {"this_property": ["r²SCAN+rVV10 relaxation in a fixed cell, 5 runs (14 atoms, 361 k-points, spin-polarised): from 18 s (1 step) to 53 s (4 steps) on 16 vCPUs (Intel Xeon), summing to 2.6 min."]}}